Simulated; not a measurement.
{"molecule": "InMe(O2CH)", "what": "The cross section and rate for the ionisation of (formato)(methyl)indium by electrons, with its polarisability, in the gas", "formula": "C2H4InO2", "ligands": {"Me": "methyl", "O2CH": "formato"}, "about": "Each species is calculated as one molecule in vacuum, in its lowest form found. Molecules are chosen to fill series, and some have never been made.", "series": ["The ions of MMe(O2CH), in the gas", "The ions of InMeX, in the gas", "The ions of InMeₙ(O2CH), in the gas", "The ions of InMe₂₋ₙ(O2CH)ₙ, in the gas"], "method": {"structure": "The lowest form found of the neutral, a doublet, from starts that the learned potential OrbMol-v2 proposed. It was relaxed in ωB97X-D3(BJ), in PySCF.", "cross_section": "The binary-encounter-Bethe (BEB) model of Kim and Rudd (Phys. Rev. A 50, 3954), a formula with no fitted constant, on the binding and kinetic energies of Hartree–Fock orbitals from PySCF 2.15.1. Those are in def2-TZVP. The level with the largest share (99%) of the orbital that ωB97X-D3(BJ)'s ion lacks is moved to ωB97M-V's vertical ionisation energy, as is any that lies above that, and the others keep Hartree–Fock's energies, which are often too deep. The rates depend strongly on those levels, so they're rougher than the peak. It's the total over all the ions that a collision gives, but leaves out excitation followed by autoionisation. Orbitals of like energies are listed together. Atoms beyond Ne have that basis uncontracted, and SBKJC core potentials, after Huo and Kim (Chem. Phys. Lett. 319, 576). Ionisation from those cores is left out.", "on_G₀W₀'s_levels": "The same sum, on ωB97X-D3(BJ)'s orbitals in that basis, with their binding energies from PySCF's G₀W₀ (density-fitted, by analytic continuation), and with no level moved. Each estimates a band of the photoelectron spectrum, without spin–orbit coupling, though beyond about 20 eV a real band often breaks up into satellites. Levels that DFT puts deeper than 40 eV only keep DFT's energies, and are marked so. A level's make-up is Löwdin's, in the free atoms' orbitals. Each spin has levels of its own, which only roughly stand for the ion's multiplets.", "dipole_and_polarisability": "ωB97M-V without its VV10 term, in PySCF, with all electrons in x2c-TZVPPall and diffuse functions. The polarisability is the electronic part alone, from the dipole in small static fields."}, "checks_against_measurements": ["On 13 measured peak cross sections of main-group molecules (etchants, CO2 and halides of Si, Ga, Ge and Sn), BEB on Hartree–Fock's levels is off by a mean of 1.54 Å² (20.6%), and it misses the limits that were set beforehand (20% in values, 50% in their differences, and 85% of those with the right sign). Its mean signed error is -9.8%, and its largest is 3.71 Å². Its differences between related molecules are 38% off, and 10 of the 11 that are clearly not zero have the right sign. On those 13, BEB on G₀W₀'s levels is off by 22.7%, and misses the limits too. On 7 more (alcohols, oxides of nitrogen and C2H2), which are too few to judge, the two are off by 12.5% and 20.6%, or 16.1% and 19.5% with a rough value for SiMe4.", "The rates, and the cross sections away from the peak, aren't checked.", "On 240 measured photoelectron bands up to 20 eV, of 50 small closed-shell molecules with no metal (matched in order), G₀W₀ is off by a mean of 0.24 eV (1.6%) and at most 1.0 eV, which passes the limit of 3% that was set beforehand. On 58 measured first bands of closed shells, many with heavy atoms, G₀W₀ is off by a mean of 0.15 eV (1.3%) and at most 0.5 eV, which passes the limit of 3% that was set beforehand. Radicals' aren't checked.", "On 16 measured polarisabilities (of hydrides, halides, three metallocenes and OsO4), ωB97M-V is off by a mean of 0.31 Å³ (3.6%), which passes the limit of 6% that was set beforehand, as do its trends. It had no case like this one, so this counts as unchecked."], "vertical_ionisation_energy_eV": {"ωB97M-V": 7.82, "PBE0-D3(BJ)": 7.8, "r²SCAN-D4": 7.84, "B2GP-PLYP-D3(BJ)": 7.8, "CCSD(T)": 7.81}, "Hartree–Fock_orbitals_[binding_eV,kinetic_eV,electrons]": [[8.3, 23.9, 1, "moved to the ionisation energy"], [10.5, 32.9, 1], [11.9, 39.7, 1], [12.5, 61.2, 2], [12.9, 66.9, 2], [13.9, 45.0, 1], [14.5, 38.4, 1], [15.2, 26.4, 4], [16.7, 46.6, 2], [17.8, 63.2, 2], [19.1, 56.7, 2], [22.5, 49.4, 2], [24.7, 38.1, 1], [25.2, 42.2, 1], [28.0, 120.6, 10], [36.1, 77.2, 2], [39.3, 67.7, 2], [97.4, 89.6, 6], [144.7, 59.7, 2], [307.5, 436.0, 4], [559.4, 794.4, 4]], "BEB_cross_section_Å²": {"8 eV": 0.0246, "10 eV": 0.315, "12 eV": 0.671, "15 eV": 1.52, "20 eV": 3.61, "30 eV": 6.86, "50 eV": 10.1, "70 eV": 11.0, "100 eV": 11.1, "200 eV": 9.36, "500 eV": 5.84, "1000 eV": 3.64}, "its_peak": {"eV": 86, "Å²": 11.2}, "BEB_rate_coefficient_for_Maxwellian_electrons_m³_per_s": {"kT = 2 eV": {"value": 4e-16, "with_the_methods'_highest_and_lowest_ionisation_energies": [4e-16, 4e-16]}, "kT = 3 eV": {"value": 2.5e-15, "with_the_methods'_highest_and_lowest_ionisation_energies": [2.5e-15, 2.5e-15]}, "kT = 5 eV": {"value": 1.4e-14, "with_the_methods'_highest_and_lowest_ionisation_energies": [1.4e-14, 1.4e-14]}, "kT = 10 eV": {"value": 7.1e-14, "with_the_methods'_highest_and_lowest_ionisation_energies": [7.1e-14, 7.1e-14]}}, "on_G₀W₀'s_levels": {"G₀W₀_levels_[binding_eV,kinetic_eV,electrons,make-up]": [[8.0, 27.6, 1, "33% In 5s, 31% In 5p"], [10.2, 41.2, 1, "42% C 2p, 29% O 2p"], [10.9, 45.5, 1, "40% C 2p, 36% O 2p"], [11.3, 66.2, 4, "98% O 2p"], [13.0, 38.5, 1, "34% O 2p, 30% In 5s"], [13.5, 33.9, 1, "38% In 5s, 24% O 2p"], [14.3, 27.2, 4, "58% C 2p, 37% H 1s"], [15.2, 46.5, 2, "59% O 2p, 37% C 2p"], [15.8, 64.7, 2, "72% O 2p"], [16.8, 60.3, 2, "58% O 2p"], [20.1, 48.1, 2, "24% C 2p, 22% O 2p"], [22.0, 45.3, 2, "44% C 2s, 36% H 1s"], [24.2, 115.1, 2, "94% In 4d"], [24.6, 120.5, 7, "99% In 4d"], [24.7, 106.3, 1, "85% In 4d"], [30.3, 78.6, 2, "67% O 2s, 27% C 2p"], [33.3, 68.0, 2, "54% O 2s, 24% C 2s"], [85.1, 89.9, 6, "100% In 4p", "DFT's"], [128.2, 60.5, 2, "99% In 4s", "DFT's"], [281.2, 435.5, 4, "99% C 1s", "DFT's"], [522.9, 793.8, 4, "100% O 1s", "DFT's"]], "BEB_cross_section_Å²": {"8 eV": 0.00535, "10 eV": 0.261, "12 eV": 0.732, "15 eV": 1.88, "20 eV": 4.38, "30 eV": 8.16, "50 eV": 11.7, "70 eV": 12.7, "100 eV": 12.7, "200 eV": 10.6, "500 eV": 6.58, "1000 eV": 4.09}, "its_peak": {"eV": 83, "Å²": 12.8}, "BEB_rate_coefficient_for_Maxwellian_electrons_m³_per_s": {"kT = 2 eV": 4.2e-16, "kT = 3 eV": 2.8e-15, "kT = 5 eV": 1.7e-14, "kT = 10 eV": 8.4e-14}, "agreement": "Its first level, at 7.96 eV, is 2% above ωB97M-V's vertical ionisation energy. Its peak is 15% above that on Hartree–Fock's levels, and its rate at kT = 3 eV is 14% above theirs."}, "in_ωB97M-V": {"dipole_moment_D": 1.12, "mean_polarisability_Å³": 11.0}, "atoms_in_ωB97X-D3(BJ)_Å": "In 0.000 0.000 0.000; C 0.276 1.753 -1.267; H -0.622 2.370 -1.269; H 1.122 2.326 -0.887; H 0.489 1.384 -2.271; O -0.102 -1.811 -1.372; C 1.110 -2.057 -1.132; O 1.798 -1.345 -0.353; H 1.583 -2.921 -1.621", "run_times": ["ωB97X-D3(BJ) relaxations of a neutral species, with its vibrations, and its single points in four functionals and with spin–orbit coupling, and its ions at that structure, its Hartree–Fock orbitals and its dipole in small fields, in PySCF (9 atoms): 911 s on 4 vCPUs (AMD EPYC).", "ωB97X-D3(BJ) single points of a neutral and its cation, with the neutral's Hartree–Fock orbitals and G0W0 levels, in PySCF (9 atoms): 88 s on 4 vCPUs (AMD EPYC)."]}